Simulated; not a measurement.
{"formula": "FeAgGa", "space_group": "P4/nmm", "property": "magnetic ground state among collinear orders", "method": {"name": "r²SCAN", "program": "dft", "known_error": "On metals of V to Ni other than oxides and halides in our tests, it told rightly whether a magnet has a net moment or is an antiferromagnet in 82 of 96, made strong magnets' net moments 14% too large on average, and gave moments to 13 of 22 that have no magnetic order. Its competing phases and elements may have used any of our builds. Put on one zero, their energies agreed within 0.13 meV per atom in nine of ten, but about one magnetic run in fifty ended in another state."}, "notes": ["The moments are spins alone, and a site's is that within a sphere whose radius is about 0.4 of its atom's shortest bond.", "The polarisation is averaged over about 0.1 eV.", "Moments that are too large can reverse the polarisation's sign, as they do in iron.", "r²SCAN puts the magnetic metals Cr, Fe and Co too low in energy beside many of their compounds, so one that has been made can seem unstable, most of all where that element is among its competing phases.", "In our tests r²SCAN made most magnetic metals' net moments too large, a few by over half. A weak moment can be several times too large, and even a large one may not be real."], "caution": "Some of these results are doubtful; see the notes after them.", "values": {"magnetic_order": "ferromagnetic", "kind_of_order_is_decided_in_this_method": true, "net_moment_μB_per_formula_unit": 2.41, "magnetisation_T": 0.64, "site_moments_μB": {"Fe": 2.55, "Ga": -0.05}, "spin_polarisation_at_fermi_level_percent": 7, "list_of_orders": [{"order": "parallel spins", "energy_meV_per_magnetic_atom": 0}, {"order": "spins opposed in none of the Fe–Fe pairs at 2.47 Å, none at 2.99 Å and half at 8.70 Å", "energy_meV_per_magnetic_atom": 2.9}, {"order": "spins opposed in none of the Fe–Fe pairs at 2.47 Å, none at 2.99 Å and all at 8.70 Å", "energy_meV_per_magnetic_atom": 14.6}, {"order": "spins opposed in 1/4 of the Fe–Fe pairs at 2.47 Å, half at 2.99 Å and 3/4 at 8.70 Å", "energy_meV_per_magnetic_atom": 129}, {"order": "spins opposed in all of the Fe–Fe pairs at 2.47 Å, none at 2.99 Å and none at 8.70 Å", "energy_meV_per_magnetic_atom": 547}]}, "structure": {"origin_choice": 2, "cell": {"a": 2.999, "c": 9.67}, "sites": [["Fe", "2c", 0.25, 0.25, 0.0659], ["Ag", "2c", 0.25, 0.25, 0.3956], ["Ga", "2c", 0.25, 0.25, 0.7918]], "relaxed_in": "r²SCAN", "starting_structure": "a calculated one from the Alexandria database"}, "ground_state": {"method": "r²SCAN", "program": "dft", "energy_above_hull_meV_per_atom": 38}, "notes_on_the_results": {"notes": ["By their coarse meshes of k-points, the list's energies can be several meV off.", "This is the lowest state found from ten collinear starts. The list's distances and energies, per Fe, are from rougher runs with fewer k-points, on the structure relaxed from parallel spins. With the two compared states relaxed and with the full k-points, the best other state of short period (spins opposed in none of the pairs at 2.47 Å, none at 2.99 Å and all at 8.70 Å) lies 5.5 meV per Fe higher. An order that turns over less often, as with two layers up and two down, or unevenly, as with one spin in four, lies closer to parallel spins, at +4.0 meV per Fe with the full k-points, but isn't counted as the best other state. The list leaves out further states, from +256 up."]}}